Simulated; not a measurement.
{"formula": "Ba2SnS5", "space_group": "P2_1/c", "property": "spin–orbit splittings at the band edges", "method": {"name": "r²SCAN with spin–orbit coupling", "program": "dft", "known_error": "In our tests on 11 semiconductors with no atom heavier than tellurium, r²SCAN's split-off energies were typically 5% under the measured ones (in Carrier and Wei, arXiv:cond-mat/0403409), while its gaps are usually too narrow, and its spin splittings have had only one test against measurement (Sakano et al., arXiv:1205.3005)."}, "notes": ["The bands, and so the gap, were made self-consistent with spin–orbit coupling, with no atom moved.", "The crystal has an inversion, which with time reversal keeps every level twofold, so no band's spins are split.", "Coordinates of k are in the reciprocal axes of the conventional cell.", "The remaining notes are on the crystal's structure and ground state.", "The gap in r²SCAN+rVV10 is typically 20 to 30% too narrow, by our tests."], "structure": {"cell": {"a": 9.061, "b": 8.455, "c": 12.246, "beta": 113.5}, "sites": [["Ba", "4e", 0.0344, 0.1331, 0.348], ["Ba", "4e", 0.4155, 0.136, 0.1744], ["Sn", "4e", 0.3398, 0.7082, 0.985], ["S", "4e", 0.0506, 0.2502, 0.1018], ["S", "4e", 0.133, 0.5802, 0.4405], ["S", "4e", 0.2694, 0.627, 0.784], ["S", "4e", 0.2838, 0.5107, 0.101], ["S", "4e", 0.4038, 0.1765, 0.9047]], "relaxed_in": "r²SCAN+rVV10", "starting_structure": "a guess, made by putting other elements into another crystal's structure, and relaxing or resizing it with learned potentials"}, "values": {"r²SCAN_gap_without_the_coupling_eV": 2.3, "r²SCAN_gap_with_the_coupling_eV": 2.3, "valence_top_at": "zone-boundary point k = (0.5, 0, 0)", "conduction_bottom_at": "near k = (0.42, 0, −0.33)", "valence_spin_splitting_meV": 0, "valence_spin_splitting_coefficient_α_eV_Å": 0, "conduction_spin_splitting_meV": 0, "conduction_spin_splitting_coefficient_α_eV_Å": 0}, "measured": ["Measured on Ba2SnS5 (orthorhombic): band gap 2.38 eV."], "ground_state": {"method": "r²SCAN+rVV10", "program": "dft", "energy_above_hull_meV_per_atom": 0, "magnetic_order": "none"}, "notes_on_the_results": {"notes": ["Without the coupling, neither edge is a threefold level that lies clear of the other bands, so no split-off energy is given."]}, "run_times": {"this_property": ["r²SCAN single point (32 atoms, 12 k-points): 22 s on 4 vCPUs (AMD EPYC).", "r²SCAN single point (32 atoms, 48 k-points): 18 s on 16 vCPUs (AMD EPYC).", "r²SCAN single point with band energies, 3 runs (32 atoms, 12 k-points): from 26 s (bands at 33 k-points) to 44 s (bands at 47 k-points) on 16 vCPUs (AMD EPYC), summing to 1.8 min.", "r²SCAN+SOC single point with band energies (32 atoms, 12 k-points, with a search for the band edges over many further k-points): 49 s on 16 vCPUs (AMD EPYC).", "Together these used 48 vCPU-minutes."]}}